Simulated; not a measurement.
{"formula": "Sc2NiGe", "space_group": "P2_1/m", "property": "orbital make-up of the electronic states", "method": {"name": "r²SCAN, with Löwdin's projections of the states", "program": "our DFT code", "known_error": "In our tests on 61 crystals, our DFT code and VASP agreed within 0.05 eV on a centre and 1 point on a share nine times in ten, but another choice of orbitals often changes a share by 10 to 60% of itself, and typically moves a centre by 0.1 eV, or by 0.3 for an early metal's d and 0.7 for a metal's p."}, "notes": ["Our DFT code projects the states on free atoms' orbitals, made orthogonal by Löwdin's method, and our own script averages over energy, so counts and shares are approximate.", "A shell's centre is the mean energy of the middle 80% of its filled states, over all its element's atoms, and its marks are the means around their 10% and 90% points. Its count includes its share of the bonds, so a formally empty shell has one too.", "Energies are from the Fermi level, and states are counted down to −12 eV, or −17 for Sc 3d, Ge 4s and Ge 4p. A shell may have gaps between its marks, so its centre is a mean and needn't be a level. Weight in a distant band can pull a mark far out, and the centre too.", "Densities of states are of both spins, and are converged to about 5%, except beside narrow peaks and in dips. Those at the Fermi level are averaged over about 0.1 eV, so beside a steep edge they take in its tail.", "The rest of the states lies in shells that aren't named, such as most elements' outer s, or in no orbital, as between the atoms. Most metals' empty p shells aren't projected on, so their neighbours' counts and shares take in part of that weight.", "The d shell of Sc is wide enough to take in part of the neighbours' states, so its weight in the filled states and at the Fermi level can be too high."], "values": {"filled_shells": {"Sc 3d": {"electrons_per_atom": 1.8, "centre_eV": -1.91, "lower_mark_eV": -5.0, "upper_mark_eV": -0.5}, "Ni 3d": {"electrons_per_atom": 8.9, "centre_eV": -2.05, "lower_mark_eV": -3.0, "upper_mark_eV": -1.1}, "Ge 4s": {"electrons_per_atom": 1.5, "centre_eV": -8.92, "lower_mark_eV": -9.7, "upper_mark_eV": -5.3}, "Ge 4p": {"electrons_per_atom": 3.5, "centre_eV": -2.72, "lower_mark_eV": -4.6, "upper_mark_eV": -0.7}}, "states_at_the_fermi_level_per_eV_per_atom": 0.17, "mean_states_per_eV_per_atom_in_ranges_from_the_fermi_level": {"−1.5 to 0 eV": 0.79, "−0.3 to 0 eV": 0.26, "0 to 0.3 eV": 0.36, "0 to 1.5 eV": 0.82}, "shares_at_the_fermi_level_percent": {"Sc 3d": 50, "Ge 4p": 19, "Ni 3d": 16, "Ge 4s": 1, "the rest": 14}, "states_at_the_fermi_level_per_eV_per_atom_of_its_element": {"Sc 3d": 0.17, "Ni 3d": 0.11, "Ge 4s": 0.004, "Ge 4p": 0.13}}, "structure": {"cell": {"a": 5.41, "b": 3.99, "c": 7.039, "beta": 110.25}, "sites": [["Sc", "2e", 0.2086, 0.25, 0.4437], ["Sc", "2e", 0.225, 0.25, 0.9111], ["Ni", "2e", 0.6356, 0.25, 0.2882], ["Ge", "2e", 0.6677, 0.25, 0.7891]], "relaxed_in": "r²SCAN", "starting_structure": "a calculated one from the Alexandria database"}, "ground_state": {"method": "r²SCAN", "program": "our DFT code", "energy_above_hull_meV_per_atom": 32, "magnetic_order": "none"}, "notes_on_the_results": {"notes": ["Within 1.5 eV of the Fermi level the density of states, per eV and atom and averaged over about 0.1 eV, is highest (1.16) at −1.00 eV. It stays above half of that from −2.43 to −0.43 eV, which reaches beyond those 1.5 eV. Within 1.5 eV of the Fermi level it is lowest (0.15) at −0.05 eV."]}, "run_times": {"this_property": ["Our DFT code, r²SCAN single point with density of states (8 atoms, 378 k-points, 2,210-point k-mesh for the density of states): 35 s on 16 vCPUs (AMD EPYC)."]}}